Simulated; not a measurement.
{"material": "amorphous As₃₄In₆Se₆₀", "nominal_atomic_percent": {"As": 34.0, "In": 6.0, "Se": 60.0}, "how_its_cells_were_made": "A learned potential (a NEP) cooled 6 melts of about 100 atoms (starting temperature 1200 K) at 0.7 K/ps, under 0.3 GPa, and another, PET-MAD, annealed them. VASP, in r²SCAN+rVV10 without spin, then relaxed each glass's atoms and volume at 0 K. The melts were cooled under a load, which was chosen to bring six trial glasses near their measured densities. So fast a quench leaves more disorder than a real glass has, and the composition may really crystallise or unmix.", "cell": "Number 1 of 6. One cell's values scatter about the glass's.", "atoms_in_the_cell": {"As": 34, "In": 6, "Se": 60}, "structure": {"method": "A learned potential's quench, last relaxed in r²SCAN+rVV10 by our DFT code.", "cubic_cell_side_angstrom": 14.267, "positions_angstrom": {"As": [[3.33, 6.12, 6.84], [5.43, 10.42, 12.35], [8.67, 2.44, 12.86], [4.14, 5.81, 1.7], [4.48, 5.06, 8.8], [2.68, 7.95, 13.48], [12.79, 12.72, 0.66], [0.35, 4.03, 13.33], [6.94, 12.11, 3.56], [10.37, 12.44, 9.93], [7.1, 6.27, 6.88], [0.23, 13.78, 12.33], [5.84, 4.27, 4.03], [9.36, 8.95, 1.88], [2.84, 14.06, 9.96], [9.85, 2.91, 2.14], [12.11, 10.47, 3.5], [13.84, 12.14, 2.89], [8.6, 0.45, 9.15], [2.42, 2.79, 1.23], [6.25, 9.02, 0.02], [0.2, 8.26, 6.67], [5.81, 9.29, 5.58], [3.19, 8.52, 10.15], [1.9, 9.67, 4.3], [11.35, 9.99, 11.76], [7.67, 0.21, 0.92], [0.45, 13.49, 7.38], [11.36, 6.08, 0.38], [13.58, 6.22, 12.79], [2.49, 13.38, 4.73], [4.72, 1.26, 3.36], [4.16, 11.92, 7.59], [11.33, 4.48, 5.01]], "In": [[8.33, 3.88, 9.6], [8.06, 5.8, 13.81], [7.33, 2.06, 6.14], [11.92, 1.33, 6.64], [1.02, 4.65, 9.66], [2.08, 2.62, 6.61]], "Se": [[11.68, 3.71, 0.78], [14.11, 11.57, 13.28], [0.1, 1.54, 8.08], [8.63, 9.17, 13.85], [8.68, 10.82, 9.3], [3.97, 13.31, 2.82], [2.77, 4.14, 13.49], [8.97, 11.57, 4.87], [12.25, 1.55, 4.02], [2.65, 13.96, 12.38], [4.78, 3.51, 6.06], [10.29, 12.09, 12.32], [0.59, 7.63, 4.34], [7.99, 4.57, 5.19], [4.92, 12.78, 9.7], [3.27, 3.04, 9.15], [11.35, 6.9, 5.02], [0.13, 8.63, 9.97], [9.29, 0.35, 6.83], [3.11, 10.32, 13.03], [9.43, 8.99, 10.61], [11.62, 9.5, 1.27], [0.36, 10.61, 5.92], [12.27, 10.96, 9.75], [6.66, 2.01, 8.66], [1.3, 10.69, 2.16], [6.99, 3.85, 11.84], [3.94, 14.1, 6.55], [6.03, 9.88, 3.27], [0.29, 8.1, 13.8], [7.81, 3.41, 0.78], [5.38, 6.57, 3.66], [2.45, 4.54, 2.91], [10.11, 2.03, 10.17], [10.24, 5.99, 12.5], [8.72, 6.2, 8.58], [1.17, 12.39, 9.46], [14.05, 0.5, 0.25], [7.11, 1.01, 3.76], [10.7, 12.41, 3.55], [3.16, 6.09, 10.61], [12.41, 13.02, 7.21], [7.5, 0.31, 12.77], [7.71, 12.08, 1.24], [10.05, 0.71, 1.14], [5.56, 9.0, 10.41], [9.38, 6.47, 1.96], [1.6, 1.31, 4.37], [5.82, 6.87, 13.34], [13.46, 3.56, 4.25], [4.72, 2.08, 1.08], [3.25, 8.03, 1.55], [6.35, 11.38, 6.71], [11.34, 3.84, 7.3], [14.08, 2.99, 11.29], [13.39, 6.58, 10.29], [8.0, 8.28, 5.95], [1.08, 5.16, 7.01], [3.44, 8.34, 7.74], [12.1, 7.8, 7.04]]}}, "density": {"method": "The volume that VASP's r²SCAN+rVV10 gave after the learned potential's quench.", "known_error": "It was about 4% under the measured density in 32 chalcogenide glasses and films.", "g_per_cm3": 4.56}, "thermal_conductivity": {"method": "Calculated by the harmonic theory of Allen and Feldman, in r²SCAN+rVV10 without spin, by our plane-wave PAW DFT code. That relaxed the cell's atoms again at its volume, to 0.003 eV/Å, and found its force constants by perturbation theory, at 300 eV and Γ. They were interpolated to 4×4×4 wavevectors, with the long-ranged forces of the Born charges. A mode's diffusivity sums its couplings to the others by the heat flux, and we gave that sum's delta function a Gaussian's standard deviation of 0.39 meV, which is four spacings of the lower half of the modes. The modes have Bose–Einstein statistics, and the structure is frozen at every temperature. Anharmonicity, the long free paths of sound waves, any electrons' heat and a film's interfaces are left out.", "known_error": "It usually reads low, and it failed its check on changes. For about 35 chalcogenide glasses and films at room temperature, it gave a median of about 0.75 of the measured value, and 0.6 to 1.15 for eight in ten. Most bulk selenides read about 0.7, as did Ge₂Sb₂Te₅, the best-measured film, while one laboratory's films and two Te-rich glasses mostly read high. It followed the changes among bulk Ge–Ga–Se glasses, but among like tellurides it did worse than assuming none. Other temperatures are unchecked, and many such glasses soften or crystallise below 600 K.", "at_300_k_w_per_m_k": 0.149, "along_x_y_and_z_at_300_k_w_per_m_k": [0.139, 0.156, 0.151], "by_temperature_w_per_m_k": {"100 K": 0.133, "150 K": 0.142, "200 K": 0.146, "250 K": 0.148, "300 K": 0.149, "400 K": 0.15, "500 K": 0.15, "600 K": 0.151}}, "dielectric_response": {"method": "Perturbation theory in r²SCAN+rVV10 by our DFT code, on one shifted k-point, with the ions' part from the harmonic modes at Γ. One soft mode can dominate that part in a cell.", "known_error": "These weren't checked against measurements, and defect levels in a quenched cell's gap can inflate them. In 99 chalcogenide cells the electronic constant was a median 6% above that of a method in VASP, and the static one 9%. In this cell, the program warned that the k-points may be too few for this response.", "electronic_dielectric_constant": 8.31, "static_dielectric_constant": 13.7, "mean_born_charges_e": {"As": 1.69, "In": 2.99, "Se": -1.26}}, "run_times": ["r²SCAN+rVV10 relaxation, perturbation theory with a field and Allen–Feldman sums in our DFT code (100 atoms): 1,040 s on 16 vCPUs (AMD EPYC)."]}